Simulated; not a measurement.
{"material": "amorphous Al₇₃Zr₂₇ oxide", "nominal_atomic_percent": {"Al": 27.7, "O": 62.05, "Zr": 10.25}, "how_its_cells_were_made": "The learned potential PET-MAD-S 1.6 cooled 6 melts of about 101 atoms (starting temperature 3400 to 3800 K) at 74 to 84 K/ps, with its pressure corrected to DFT's, to 45% of their starting temperature, and then to 300 K in a few ps. VASP, in r²SCAN+rVV10 without spin, then relaxed each glass's atoms and volume at 0 K. Springs kept the hot anions from pairing. So fast a quench leaves more disorder than a real glass has, and the composition may really crystallise or unmix.", "cell": "Number 1 of 6. One cell's values scatter about the glass's.", "atoms_in_the_cell": {"Al": 28, "O": 62, "Zr": 10}, "structure": {"method": "A learned potential's quench, last relaxed in r²SCAN+rVV10 by our DFT code.", "cubic_cell_side_angstrom": 10.171, "positions_angstrom": {"Al": [[7.02, 3.72, 0.2], [4.86, 4.2, 3.67], [2.94, 6.4, 9.21], [9.58, 2.26, 4.88], [9.58, 9.92, 6.59], [7.97, 6.57, 9.53], [5.29, 5.7, 0.98], [4.77, 8.55, 5.64], [6.44, 0.64, 1.01], [2.25, 8.96, 7.5], [8.58, 9.37, 0.13], [7.93, 5.0, 5.81], [7.43, 7.83, 6.83], [5.54, 5.11, 7.87], [3.52, 0.27, 0.12], [7.52, 1.43, 8.29], [8.96, 2.19, 1.81], [9.39, 7.46, 2.51], [3.28, 6.26, 5.92], [6.24, 6.85, 4.0], [0.68, 1.14, 8.76], [7.98, 5.15, 2.7], [6.66, 2.57, 5.68], [0.97, 9.56, 0.79], [2.54, 3.13, 5.3], [4.37, 2.97, 0.48], [2.26, 3.57, 8.47], [9.26, 3.47, 7.71]], "O": [[5.33, 4.3, 9.51], [10.06, 9.93, 9.53], [9.97, 2.25, 3.19], [5.0, 6.81, 2.4], [3.13, 2.95, 7.0], [9.17, 5.15, 7.14], [5.11, 9.7, 0.56], [7.97, 3.08, 8.94], [8.45, 3.07, 6.14], [6.34, 4.28, 6.5], [0.14, 0.63, 5.23], [5.24, 2.63, 4.5], [3.08, 8.17, 6.16], [1.65, 5.21, 8.67], [6.63, 6.44, 8.32], [5.82, 8.56, 7.16], [6.42, 5.01, 3.73], [6.19, 1.62, 7.15], [7.37, 8.05, 0.14], [3.27, 9.2, 3.51], [9.56, 5.79, 9.64], [6.08, 8.68, 4.37], [4.39, 0.19, 5.63], [9.5, 8.71, 3.76], [8.74, 7.71, 8.07], [4.73, 6.8, 5.07], [9.81, 8.37, 1.11], [1.07, 0.12, 2.46], [2.63, 8.93, 0.79], [1.48, 7.26, 3.4], [7.41, 6.66, 5.56], [9.81, 5.73, 2.19], [8.27, 0.54, 1.46], [9.17, 1.09, 7.68], [1.89, 0.54, 7.55], [7.18, 0.14, 9.4], [8.94, 4.85, 4.3], [3.7, 1.53, 1.68], [6.08, 2.28, 0.59], [8.06, 9.32, 6.01], [4.12, 1.73, 9.3], [2.64, 3.54, 0.06], [4.65, 4.22, 1.86], [2.63, 1.88, 4.06], [7.72, 7.0, 2.87], [2.3, 6.23, 0.8], [0.6, 8.61, 6.57], [3.9, 5.8, 7.6], [3.35, 4.63, 4.7], [6.14, 0.47, 2.76], [1.86, 7.67, 8.62], [0.1, 2.8, 0.76], [0.81, 3.44, 5.3], [7.08, 5.5, 0.67], [1.79, 0.96, 0.09], [3.82, 9.51, 8.53], [7.76, 1.52, 4.57], [7.92, 3.56, 1.8], [0.65, 2.88, 8.3], [1.45, 6.03, 5.92], [4.5, 6.9, 10.0], [1.65, 4.15, 2.55]], "Zr": [[5.63, 8.44, 9.19], [1.25, 9.3, 4.25], [1.68, 2.13, 2.03], [7.7, 9.8, 3.99], [3.16, 7.58, 2.15], [0.3, 6.66, 7.64], [0.81, 4.84, 0.62], [4.38, 0.81, 3.64], [0.78, 5.18, 4.07], [4.11, 1.14, 7.42]]}}, "density": {"method": "The volume that VASP's r²SCAN+rVV10 gave after the learned potential's quench.", "known_error": "It was 4% from the measured density (root mean square) in 45 oxide glasses and dense films.", "g_per_cm3": 4.2}, "thermal_conductivity": {"method": "Calculated by the harmonic theory of Allen and Feldman, in r²SCAN+rVV10 without spin, by our plane-wave PAW DFT code. That relaxed the cell's atoms again at its volume, to 0.003 eV/Å, and found its force constants by perturbation theory, at 500 eV and Γ. They were interpolated to 4×4×4 wavevectors, with the long-ranged forces of the Born charges. A mode's diffusivity sums its couplings to the others by the heat flux, and we gave that sum's delta function a Gaussian's standard deviation of 1.4 meV, which is four spacings of the lower half of the modes. The modes have Bose–Einstein statistics, and the structure is frozen at every temperature. Anharmonicity, the long free paths of sound waves, any electrons' heat and a film's interfaces are left out.", "known_error": "It usually reads low, and it failed its check on films. For about 55 bulk oxide glasses at room temperature, it gave a median 0.8 of the measured value, and 0.65 to 1.1 for eight in ten. About a quarter of those were measured as diffusivities, which we multiplied by our own heat capacities. For 19 oxide and nitride films the median was 0.8 too, but that range was 0.5 to 1.6, and it predicted the changes between one laboratory's films no better than assuming none. In–Zn and In–Ga–Zn oxides read 0.45 to 0.75, and no oxide of Hf or Zr could be checked. Other temperatures are nearly unchecked, and the cold values can be much lower still, as Si₃N₄'s was at 100 K.", "at_300_k_w_per_m_k": 1.37, "along_x_y_and_z_at_300_k_w_per_m_k": [1.51, 1.31, 1.28], "by_temperature_w_per_m_k": {"100 K": 0.524, "150 K": 0.828, "200 K": 1.06, "250 K": 1.24, "300 K": 1.37, "400 K": 1.53, "500 K": 1.62, "600 K": 1.68}}, "dielectric_response": {"method": "Perturbation theory in r²SCAN+rVV10 by our DFT code, on a shifted 2×2×2 mesh, with the ions' part from the harmonic modes at Γ. One soft mode can dominate that part in a cell.", "known_error": "These weren't themselves checked against measurements. In 356 oxide cells both constants were a median 2% above those of a method in VASP, whose static constant erred by about 25% against measured oxides. That one was 1.6 to 1.8 times too high for five of nine films with much La or Zr, and only 0.4 to 0.6 of the four highest measured constants, those of Nb₂O₅, SrTa₂O₆, LaLuO₃ and a bismuth borate.", "electronic_dielectric_constant": 3.57, "static_dielectric_constant": 14.2, "mean_born_charges_e": {"Al": 2.95, "O": -2.12, "Zr": 4.86}}, "run_times": ["r²SCAN+rVV10 relaxation, perturbation theory with a field and Allen–Feldman sums in our DFT code (100 atoms): 359 s on 16 vCPUs (AMD EPYC)."]}